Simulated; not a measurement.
{"property": "migration barrier, by several methods", "host": "GaN", "host_structure": "wurtzite", "defect": "interstitial Pd", "charge": 0, "unpaired_electrons": 0, "definition": "The highest point of the lowest path that was found on which the guest can travel without end in at least one direction, counted from the defect's lowest form (a form is a relaxed local minimum), at a fixed charge and spin. As for diffusion in equilibrium, the path needn't pass through that form, though a guest that starts there has to get out of it first. The guest may take a host atom's site while that atom stays beside it (within 3.3 Å for the lowest form, unless the path has a lower one, and about 4.7 Å on the way, or 0.3 Å more in the larger cell). It leaves out the energy to form the defect, and any trapping at others. That path is r²SCAN's, for travel within the (0 0 1) plane. A rough first look in r²SCAN tried the charges +2, +1 and 0. This one was taken as the lowest of those over part of the gap. It needn't be the stable one at a given Fermi level.", "in_every_method": "The structures are r²SCAN's, in fixed supercells on the host's r²SCAN lattice, and the other methods' values are at those. A method shares the doubts of those that it builds on. There is no zero-point, thermal or spin–orbit term, and the two functionals have no added dispersion term. The values are for supercells with no spin polarisation, and a state with opposite moments on two parts of the defect can be lower.", "check_against_measurements": "Only the two functionals were set against measurements of anything like this defect. The search can miss a lower form or path, which no later method would mend, and a measured barrier can include trapping or be along a harder direction.", "methods": [{"method": "r²SCAN", "program": "dft", "how": "Plane-wave PAW DFT, on the host's r²SCAN lattice, with the supercell fixed and all atoms free. Forms were relaxed from many starts and joined by climbing-image elastic bands, in r²SCAN at 420 eV, in 96 sites with one mean-value k-point. The search then went on from its low forms and hops in 300 sites with one mean-value k-point. In all it took 87 relaxations and 70 bands in r²SCAN. r²SCAN's barrier is from single points on the deciding structures, at 520 eV with 2×2×2 k-points. Those runs were made earlier, and aren't among the times below.", "known_error": "It missed 10 loosely measured barriers of interstitials, most in nitrides, by 0.43 eV on average (at worst 1.15 too low).", "barrier_eV": 0.64}, {"method": "HSE06", "program": "dft", "how": "r²SCAN's value, plus the change from r²SCAN to HSE06 in self-consistent single points, in 96 sites at 520 eV with one mean-value k-point.", "known_error": "With its own structures it did about as well as r²SCAN on those.", "barrier_eV": 0.61}, {"method": "RPA+ on r²SCAN's orbitals", "program": "dft", "how": "r²SCAN's value, plus the change from r²SCAN to exact exchange with random-phase correlation and a local short-range correction, evaluated once on r²SCAN's orbitals. That is for the whole cell of 96 sites at 500 eV, without the cores' correlation, at the one k-point (½, ½, 0).", "known_error": "It wasn't checked on this sort of defect, and was no nearer than r²SCAN to other guests' measured barriers. Another k-point moved its change by up to 0.24 eV in a test with a small gap, and by 0.03 or less in four others.", "barrier_eV": 0.61, "each_run_with_its_scf": ["29.0 minutes on 32 vCPUs, with 27 GiB", "31.5 minutes on 32 vCPUs, with 27 GiB"]}, {"method": "RPA+ on HSE06's orbitals", "program": "dft", "how": "HSE06's value, plus the change from HSE06 to exact exchange with random-phase correlation and a local short-range correction, evaluated once on HSE06's orbitals. That is for the whole cell of 96 sites at 500 eV, without the cores' correlation, at the one k-point (½, ½, 0).", "known_error": "It wasn't checked on this sort of defect, and was no nearer than r²SCAN to other guests' measured barriers. Other k-points moved its change by up to 0.05 eV in five hops in Si and Ge.", "barrier_eV": 0.61, "each_run_with_its_scf": ["37.4 minutes on 32 vCPUs, with 35 GiB", "36.3 minutes on 32 vCPUs, with 35 GiB"]}, {"method": "CCSD(T) embedded in RPA+", "program": "dft", "how": "The value in RPA+ on HSE06's orbitals, plus the change when coupled cluster with singles, doubles and perturbative triples replaces it for 74 electrons on and around 1 Pd, 2 N and 4 Ga, in the same cell and at the same k-point. It keeps about 8 to 11 virtual natural orbitals for each occupied one, with an MP2 correction for more. The rest of the crystal stays in RPA+.", "known_error": "It wasn't checked on this sort of defect, and was no nearer than r²SCAN to other guests' measured barriers. A larger region or more virtual orbitals moved it by up to 0.03 eV in five simple closed-shell hops.", "barrier_eV": 0.61, "each_run_with_its_scf_and_rpa": ["98.4 minutes on 32 vCPUs, with 43 GiB", "96.0 minutes on 32 vCPUs, with 43 GiB"]}], "warnings_in_those_runs": {"correlation_precision": "With these settings, the correlated method runs partly below double precision."}, "structures": {"about": "r²SCAN's places in the smaller cell, in Å, of the atoms near the change, at the minimum and then at the saddle, where like atoms are paired by nearness. The saddle needn't lie beside the minimum, so the arrows needn't show a single hop, and an atom's periodic image may be nearer to the guest than the place that is shown. A star marks CCSD(T)'s region.", "unit_cell_ang": [[3.183, 0.0, 0.0], [-1.591, 2.757, 0.0], [0.0, 0.0, 5.183]], "supercell_ang": [[0.0, 0.0, -10.367], [9.549, -5.513, 0.0], [-9.549, -5.513, 0.0]], "atoms": ["Pd* 0.00 0.00 0.00 → 0.04 -0.22 -0.43", "N* 1.23 -1.62 0.05 → 1.34 -1.31 0.72", "Ga* 2.83 -2.15 0.83 → 2.94 -2.19 0.88", "Ga* 1.22 -1.24 -1.86 → 1.23 -1.19 -2.13", "Ga* -0.44 -2.23 0.86 → -0.42 -2.17 0.93", "Ga* 1.62 0.89 1.12 → 1.49 0.65 1.05", "N* -0.81 1.86 0.03 → -0.61 1.77 0.10", "N -2.07 -1.22 0.16 → -2.09 -1.20 0.20", "Ga -2.15 0.71 0.86 → -2.06 0.70 0.83", "Ga -0.45 1.65 -1.87 → -0.45 1.70 -1.88", "N 1.20 0.68 -2.45 → 1.21 0.75 -2.55", "Ga 1.21 -1.19 3.41 → 1.23 -1.21 3.34", "Ga -2.01 -1.18 -1.80 → -2.02 -1.17 -1.80", "N 2.81 -2.09 2.78 → 2.88 -2.14 2.85", "N 2.79 -3.98 0.18 → 2.81 -3.97 0.17", "N -0.42 -2.11 -2.46 → -0.43 -2.12 -2.51", "N -0.39 -2.10 2.79 → -0.44 -2.12 2.86", "N -0.44 -4.01 0.17 → -0.40 -3.93 0.17", "N 1.29 0.72 2.95 → 1.23 0.71 2.91", "N 2.83 -2.11 -2.46 → 2.84 -2.11 -2.45", "N -2.02 0.66 -2.46 → -2.03 0.68 -2.46", "N 4.38 -1.16 0.18 → 4.42 -1.18 0.18"]}, "run_times": ["r²SCAN single point, in the DFT code, 2 runs (97 atoms): 15 to 16 s each on 16 vCPUs (AMD EPYC).", "HSE06 single point, in the DFT code, 2 runs (97 atoms): 67 to 75 s each on 16 vCPUs (AMD EPYC).", "RPA+ single point on r²SCAN's orbitals, in the DFT code, 2 runs (97 atoms): 1,743 to 1,891 s each on 32 vCPUs (AMD EPYC).", "RPA+ single point on HSE06's orbitals, in the DFT code, 2 runs (97 atoms): 2,178 to 2,246 s each on 32 vCPUs (AMD EPYC).", "CCSD(T) within RPA+ single point on HSE06's orbitals, in the DFT code, 2 runs (97 atoms): 5,764 to 5,908 s each on 32 vCPUs (AMD EPYC)."]}